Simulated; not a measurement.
{"formula": "La2ZnBi4", "space_group": "P-4m2", "property": "Bader charges", "method": {"name": "r²SCAN+rVV10, with Bader's analysis of the density", "program": "our DFT code", "known_error": "In our tests on over 100 crystals, our DFT code's and VASP's mean charges of an element differed by 0.01 e in the median, and by about 0.3 e at most, in perchlorates, where our DFT code's match a calculation with all the electrons."}, "notes": ["Sites are numbered by element in the order of the structure's list, and are given only where an element's atoms differ by 0.05 e or more.", "A Bader charge is not an oxidation state: in a salt it's usually smaller, and in an alloy it also counts how the atoms share the space.", "Our own script averages the atoms' charges, and gives any maximum of the density on a bond between two like atoms of a non-metal or metalloid to those atoms.", "Electrons between the atoms, as in an electride, count as an atom's unless the density has a maximum there.", "The values leave out spin–orbit coupling."], "structure": {"cell": {"a": 4.578, "c": 10.152}, "sites": [["La", "2g", 0, 0.5, 0.2398], ["Zn", "1a", 0, 0, 0], ["Bi", "1c", 0.5, 0.5, 0.5], ["Bi", "1d", 0, 0, 0.5], ["Bi", "2g", 0, 0.5, 0.8482]], "relaxed_in": "r²SCAN+rVV10", "starting_structure": "a calculated one from the Materials Project"}, "values": {"mean_charges_e": {"La": 1.48, "Zn": -0.05, "Bi": -0.73}, "charges_of_unlike_sites_e": {"Bi1": -0.54, "Bi2": -0.54, "Bi3": -0.91}, "mean_basin_volumes_Å3": {"La": 24.1, "Zn": 18.1, "Bi": 36.6}}, "ground_state": {"method": "r²SCAN+rVV10", "program": "our DFT code", "energy_above_hull_meV_per_atom": 0, "magnetic_order": "none"}, "run_times": {"this_property": ["Our DFT code, r²SCAN+rVV10 single point with Bader charges (7 atoms, 432 k-points): 41 s on 4 vCPUs (AMD EPYC)."]}}